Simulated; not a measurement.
{"formula": "SrLaAgTe3", "space_group": "Cmcm", "property": "orbital make-up of the electronic states", "method": {"name": "r²SCAN+rVV10, with Löwdin's projections of the states", "program": "our DFT code", "known_error": "In our tests on 61 crystals, our DFT code and VASP agreed within 0.05 eV on a centre and 1 point on a share nine times in ten, but another choice of orbitals often changes a share by 10 to 60% of itself, and typically moves a centre by 0.1 eV, or by 0.3 for an early metal's d and 0.7 for a metal's p."}, "notes": ["Our DFT code projects the states on free atoms' orbitals, made orthogonal by Löwdin's method, and our own script averages over energy, so counts and shares are approximate.", "A shell's centre is the mean energy of the middle 80% of its filled states, over all its element's atoms, and its marks are the means around their 10% and 90% points. Its count includes its share of the bonds, so a formally empty shell has one too.", "Energies are from the valence-band top, and states are counted down to −12 eV, or −17 for La 5d, Te 5s and Te 5p. A shell may have gaps between its marks, so its centre is a mean and needn't be a level. Weight in a distant band can pull a mark far out, and the centre too.", "The shares of the highest filled and the lowest empty state are means over any states that are degenerate with them. Those within 0.3 eV can differ, since a flatter band nearby can outweigh that state.", "The rest of the states lies in shells that aren't named, such as most elements' outer s, or in no orbital, as between the atoms. Most metals' empty p shells aren't projected on, so their neighbours' counts and shares take in part of that weight.", "The empty d shell of Sr is projected on for the shares, and not for the counts.", "The d shells of Sr and La are wide enough to take in part of the neighbours' states, so their weight in the filled states can be too high.", "The f shell of La is empty in the free atom, so its count is mixed in from other states, and its weight in the filled states depends much on the projection.", "r²SCAN puts the empty f levels of La too low, so their share of the lowest empty states can be too high.", "These states are calculated without spin–orbit coupling, which would split Te 5p.", "The remaining notes are on the crystal's structure and ground state.", "r²SCAN+rVV10 puts Cu's and Ag's filled d levels too high, so such a compound's gap is typically 0.6 to 1.1 eV too narrow, and can close.", "With spin–orbit coupling a gap in r²SCAN+rVV10 is usually too narrow, so it needn't be nearer the real one than the gap without."], "structure": {"cell": {"a": 4.508, "b": 14.776, "c": 11.766}, "sites": [["Ag", "4c", 0, 0.4744, 0.25], ["Sr", "4c", 0, 0.7579, 0.25], ["La", "4a", 0, 0, 0], ["Te", "4c", 0, 0.0909, 0.25], ["Te", "8f", 0, 0.3536, 0.0668]], "relaxed_in": "r²SCAN+rVV10", "starting_structure": "a calculated one from the Alexandria database"}, "values": {"filled_shells": {"Ag 4d": {"electrons_per_atom": 9.9, "centre_eV": -4.16, "lower_mark_eV": -4.5, "upper_mark_eV": -2.5}, "La 5d": {"electrons_per_atom": 1.9, "centre_eV": null, "lower_mark_eV": null, "upper_mark_eV": -0.9}, "La 4f": {"electrons_per_atom": 0.2, "centre_eV": -1.14, "lower_mark_eV": -3.8, "upper_mark_eV": -0.4}, "Te 5s": {"electrons_per_atom": 1.8, "centre_eV": -10.5, "lower_mark_eV": -10.9, "upper_mark_eV": -9.0}, "Te 5p": {"electrons_per_atom": 4.9, "centre_eV": -1.98, "lower_mark_eV": -4.0, "upper_mark_eV": -0.7}}, "shares_within_0.3_eV_of_the_valence_band_top_percent": {"Te 5p": 77, "Ag 4d": 9, "La 4f": 6, "La 5d": 3, "Sr 4d": 2, "the rest": 2}, "shares_within_0.3_eV_of_the_conduction_band_bottom_percent": {"La 5d": 62, "Sr 4d": 19, "Te 5p": 7, "La 4f": 3, "Ag 4d": 1, "the rest": 6}, "shares_of_the_highest_filled_state_percent": {"Te 5p": 78, "La 4f": 8, "Ag 4d": 8, "Sr 4d": 2, "the rest": 3}, "shares_of_the_lowest_empty_state_percent": {"La 5d": 63, "Sr 4d": 22, "Te 5p": 6, "Ag 4d": 2, "the rest": 6}}, "ground_state": {"method": "r²SCAN+rVV10", "program": "our DFT code", "energy_above_hull_meV_per_atom": 15, "magnetic_order": "none"}, "notes_on_the_results": {"notes": ["Part of La 5d lies far down, among the s bands, which pull its lower mark down to −8.9 eV, and can pull its centre too, which comes out at −2.67 eV, so neither is given as a value."]}, "run_times": {"this_property": ["Our DFT code, r²SCAN+rVV10 single point with density of states, 2 runs (12 atoms, 108 k-points, 845-point k-mesh for the density of states): 43 to 48 s each on 16 vCPUs (AMD EPYC).", "Of these, the runs added for the analysis of the shells (methods run: r²SCAN+rVV10) used 11 vCPU-minutes.", "Of these, the runs added for the analysis of the band edges (methods run: r²SCAN+rVV10) used 13 vCPU-minutes.", "A calculation may also rest on runs that weren't added for it."]}}